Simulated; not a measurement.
{"formula": "Y6CoRh2", "space_group": "P2_1/c", "property": "orbital make-up of the electronic states", "method": {"name": "r²SCAN, with Löwdin's projections of the states", "program": "our DFT code", "known_error": "In our tests on 61 crystals, our DFT code and VASP agreed within 0.05 eV on a centre and 1 point on a share nine times in ten, but another choice of orbitals often changes a share by 10 to 60% of itself, and typically moves a centre by 0.1 eV, or by 0.3 for an early metal's d and 0.7 for a metal's p."}, "notes": ["Our DFT code projects the states on free atoms' orbitals, made orthogonal by Löwdin's method, and our own script averages over energy, so counts and shares are approximate.", "A shell's centre is the mean energy of the middle 80% of its filled states, over all its element's atoms, and its marks are the means around their 10% and 90% points. Its count includes its share of the bonds, so a formally empty shell has one too.", "Energies are from the Fermi level, and states are counted down to −12 eV, or −17 for Y 4d. A shell may have gaps between its marks, so its centre is a mean and needn't be a level. Weight in a distant band can pull a mark far out, and the centre too.", "Densities of states are of both spins, and are converged to about 5%, except beside narrow peaks and in dips. Those at the Fermi level are averaged over about 0.1 eV, so beside a steep edge they take in its tail.", "The rest of the states lies in shells that aren't named, such as most elements' outer s, or in no orbital, as between the atoms. Most metals' empty p shells aren't projected on, so their neighbours' counts and shares take in part of that weight.", "The d shell of Y is wide enough to take in part of the neighbours' states, so its weight in the filled states and at the Fermi level can be too high.", "The remaining notes are on the crystal's structure and ground state.", "r²SCAN puts the magnetic metals Cr, Fe and Co too low in energy beside many of their compounds, so one that has been made can seem unstable, most of all where that element is among its competing phases."], "values": {"filled_shells": {"Y 4d": {"electrons_per_atom": 2.0, "centre_eV": -1.84, "lower_mark_eV": -3.1, "upper_mark_eV": -0.3}, "Co 3d": {"electrons_per_atom": 8.0, "centre_eV": -1.72, "lower_mark_eV": -2.4, "upper_mark_eV": -1.2}, "Rh 4d": {"electrons_per_atom": 8.5, "centre_eV": -2.57, "lower_mark_eV": -3.1, "upper_mark_eV": -1.7}}, "states_at_the_fermi_level_per_eV_per_atom": 0.78, "mean_states_per_eV_per_atom_in_ranges_from_the_fermi_level": {"−1.5 to 0 eV": 0.67, "−0.3 to 0 eV": 0.73, "0 to 0.3 eV": 0.78, "0 to 1.5 eV": 1.1}, "shares_at_the_fermi_level_percent": {"Y 4d": 69, "Rh 4d": 7, "Co 3d": 6, "the rest": 19}, "states_at_the_fermi_level_per_eV_per_atom_of_its_element": {"Y 4d": 0.81, "Co 3d": 0.4, "Rh 4d": 0.23}}, "structure": {"cell": {"a": 6.524, "b": 7.279, "c": 11.453, "beta": 122.83}, "sites": [["Y", "4e", 0.105, 0.1792, 0.4344], ["Y", "4e", 0.2612, 0.6689, 0.4277], ["Y", "4e", 0.4016, 0.0447, 0.2519], ["Co", "2a", 0, 0, 0], ["Rh", "4e", 0.1862, 0.1176, 0.7288]], "relaxed_in": "r²SCAN", "starting_structure": "a calculated one from the Alexandria database"}, "ground_state": {"method": "r²SCAN", "program": "our DFT code", "energy_above_hull_meV_per_atom": 63, "magnetic_order": "none"}, "notes_on_the_results": {"notes": ["Within 1.5 eV of the Fermi level the density of states, per eV and atom and averaged over about 0.1 eV, is highest (1.70) at the lower end of that range. Within 1.5 eV of the Fermi level it is lowest (0.41) at −0.60 eV."]}, "run_times": {"this_property": ["Our DFT code, r²SCAN single point with density of states (18 atoms, 120 k-points, 630-point k-mesh for the density of states): 80 s on 16 vCPUs (AMD EPYC)."]}}